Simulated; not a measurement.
{"material": "amorphous Sb₂₆Ge₈S₆₆", "family": "infrared chalcogenide glasses", "design": {"base": "S", "second": "Ge", "second_percent": 8, "third": "Sb", "third_percent": 26, "fourth": null, "fourth_percent": 0}, "nominal_atomic_percent": {"Ge": 8.0, "S": 66.0, "Sb": 26.0}, "method": "One cell of this glass, which learned potentials quenched from the melt and DFT then relaxed. One cell's values scatter about the glass's. The melts were cooled under a load, which was chosen to bring six trial glasses near their measured densities. So fast a quench leaves more disorder than a real glass has, and the composition may really crystallise or unmix. VASP then calculated the cells in r²SCAN+rVV10 at one k-point, without spin. A cell counts as relaxed if no force is over 0.15 eV/Å. A learned potential proposes how the ions follow a strain or a field, and directions in which it slides are pinned. That can leave one cell's modulus a fifth too high. The moduli are Voigt's averages, an upper bound. Neighbours are counted within 0.4 Å of the sum of their covalent radii but not across four-membered rings, and their means are over the atoms. The mean bond length averages each kind of bond's median. The formation energy is from the elements' crystals and molecules, whose runs had their own cutoff and k-meshes, with no correction. The electrons' responses are plain r²SCAN's. The spectrum is of independent electrons on a finer mesh, with the empty bands raised by HSE06's shift. Tauc's line is fitted where α is 100,000 to 400,000 per cm. The index is at 1550 nm, from that spectrum alone. The index leaves out the defects' absorption, below the Tauc gap or under 0.25 eV in r²SCAN. A nearly gapless cell's index can be a fifth from the others'.", "check_against_measurements": {"summary": "Against measurements on chalcogenide films and glasses, this method's mean error, and its root-mean-square error in a change, were: density 3% low and 4% (32 cases, and 1 with no value); Young's modulus 14% low and 20% (32 cases); index 7% high and 11% (18 cases); dielectric constant κ 4% high and 24% (8 cases, and 2 with no value); Tauc gap 22% low and 29% (27 cases). Over amorphous materials of all sorts, they were 1% high and 2% for 50 bond lengths, and 1% high and 13% for 53 coordination numbers. Between like materials the Tauc gap did no better than predicting no change. There were too few cases to judge dielectric constant κ. No formation energy or thermal conductivity was compared.", "properties": {"density": {"bar": "met", "least_change_taken_as_resolved": "10%"}, "Young's modulus": {"bar": "missed, with an error in a change of 20%, against a bar of 13% and 44% for predicting no change", "least_change_taken_as_resolved": "22%"}, "refractive index": {"bar": "missed, with an error in a change of 11%, against a bar of 3.5% and 22% for predicting no change", "least_change_taken_as_resolved": "13%"}, "mean bond length": {"bar": "missed, with an error in a change of 2.7% among films, against a bar of 2% and 22% for predicting no change", "least_change_taken_as_resolved": "4%"}, "mean coordination number": {"bar": "missed, with an error in a change of 13% (15% among films), against a bar of 10% and 69% for predicting no change", "least_change_taken_as_resolved": "17%"}}, "failed": {"Tauc gap, between like materials": "an error in a change of 29%, against a bar of 9% and 24% for predicting no change"}}, "atoms_in_the_cell": {"Ge": 8, "S": 66, "Sb": 26}, "density_g_per_cm3": 3.534, "youngs_modulus_gpa": 15.869, "mean_coordination": 2.52, "mean_bond_length_angstrom": 2.392, "formation_energy_ev_per_atom": -0.178, "refractive_index": 2.514, "tauc_gap_ev": 1.956, "bulk_modulus_gpa": 14.642, "shear_modulus_gpa": 6.014, "hse06_gap_between_levels_at_gamma_ev": 0.257, "failures": ["It gave no response to a field. Its gap in r²SCAN is under 0.25 eV, which is too narrow for a finite field."], "structure_from_the_learned_potential": {"cubic_cell_side_angstrom": 13.912, "positions_angstrom": {"Ge": [[12.42, 2.12, 6.048], [6.55, 13.637, 6.854], [10.755, 2.599, 8.935], [1.031, 10.975, 1.03], [2.925, 2.597, 11.834], [9.102, 9.948, 1.069], [2.645, 4.723, 3.996], [4.677, 5.832, 6.734]], "S": [[1.891, 7.344, 13.856], [1.056, 10.845, 12.725], [4.903, 9.192, 4.426], [11.37, 0.861, 0.079], [9.785, 1.589, 10.703], [8.291, 13.579, 8.193], [11.362, 3.978, 5.732], [0.705, 2.501, 6.309], [10.409, 8.475, 0.105], [8.91, 3.342, 7.917], [10.327, 12.268, 5.376], [12.4, 0.892, 4.2], [2.766, 6.213, 5.63], [1.667, 2.821, 9.994], [13.73, 9.219, 1.847], [4.891, 1.911, 1.4], [0.541, 4.71, 3.327], [13.85, 12.833, 1.536], [6.354, 5.559, 5.353], [2.072, 13.098, 9.643], [7.628, 8.561, 6.688], [5.8, 7.898, 11.244], [0.586, 12.869, 6.185], [7.5, 10.099, 13.389], [6.908, 11.876, 5.587], [4.657, 1.276, 11.465], [11.747, 6.68, 3.761], [11.077, 4.286, 1.109], [1.022, 6.261, 8.65], [7.379, 4.171, 11.356], [12.252, 10.235, 2.854], [2.943, 10.218, 7.092], [3.678, 2.824, 4.462], [8.18, 1.4, 2.526], [0.125, 8.423, 5.595], [6.243, 1.706, 5.918], [5.308, 8.038, 0.984], [10.49, 4.521, 13.071], [3.151, 11.007, 1.648], [9.203, 8.811, 10.448], [4.513, 4.145, 8.191], [13.443, 11.608, 9.181], [3.652, 4.566, 12.546], [11.643, 11.541, 8.335], [9.618, 12.034, 1.608], [12.315, 4.076, 9.365], [11.544, 0.928, 7.703], [12.678, 8.192, 10.974], [6.483, 13.103, 13.812], [11.962, 11.571, 6.151], [3.762, 12.822, 4.882], [7.694, 6.001, 8.846], [8.89, 4.29, 3.947], [13.842, 5.193, 12.212], [6.576, 10.669, 9.055], [11.702, 11.555, 12.523], [4.902, 13.403, 8.343], [11.492, 7.316, 7.836], [4.475, 11.736, 11.435], [2.388, 9.173, 10.207], [4.529, 7.668, 7.992], [1.49, 1.96, 13.38], [8.202, 9.109, 2.959], [3.903, 5.269, 2.258], [7.405, 4.777, 0.772], [0.193, 13.645, 9.36]], "Sb": [[3.132, 7.649, 2.038], [2.821, 10.514, 4.519], [6.714, 3.365, 2.792], [8.427, 11.159, 7.406], [13.245, 13.389, 13.107], [6.936, 8.299, 9.168], [3.34, 9.8, 12.428], [9.462, 5.839, 2.227], [5.946, 9.98, 2.333], [8.491, 3.061, 13.216], [6.167, 0.034, 2.188], [7.588, 2.298, 9.744], [2.879, 12.553, 7.204], [8.228, 7.891, 12.617], [1.633, 4.818, 0.061], [13.535, 2.93, 11.4], [11.812, 8.893, 4.907], [3.044, 6.834, 9.972], [13.31, 5.603, 5.412], [10.879, 6.811, 10.167], [13.66, 8.348, 8.653], [9.853, 12.987, 13.242], [4.142, 13.471, 13.178], [8.459, 6.252, 6.525], [3.963, 2.168, 6.819], [0.924, 0.79, 4.503]]}}, "structure_relaxed_by_dft": {"cubic_cell_side_angstrom": 14.019, "positions_angstrom": {"Ge": [[12.318, 2.278, 5.866], [6.518, 13.679, 6.99], [10.825, 2.652, 8.9], [1.089, 11.246, 1.043], [2.935, 2.573, 11.749], [9.251, 9.722, 1.342], [2.895, 4.826, 4.003], [4.802, 5.852, 6.864]], "S": [[1.963, 7.299, 13.887], [0.849, 10.814, 12.898], [4.866, 9.28, 4.345], [11.269, 0.781, 0.354], [10.037, 1.598, 10.732], [8.24, 13.583, 8.379], [11.115, 4.218, 5.635], [0.479, 2.735, 6.156], [10.744, 8.249, 0.72], [8.89, 3.428, 8.068], [10.538, 12.063, 5.642], [12.341, 1.099, 4.0], [2.93, 6.263, 5.697], [1.731, 2.867, 9.869], [0.083, 9.584, 2.276], [5.138, 2.104, 1.463], [0.823, 5.146, 3.285], [0.061, 13.131, 1.522], [6.421, 5.584, 5.393], [1.942, 13.06, 9.448], [7.544, 8.643, 6.686], [5.91, 7.863, 11.383], [0.496, 13.179, 6.031], [7.863, 10.086, 13.601], [6.928, 11.947, 5.674], [4.62, 1.182, 11.435], [12.216, 6.895, 3.511], [11.558, 4.714, 0.9], [0.931, 6.41, 8.581], [7.57, 4.185, 11.569], [12.667, 10.651, 3.261], [2.78, 10.35, 6.919], [3.667, 2.818, 4.494], [8.268, 1.13, 2.518], [0.13, 8.361, 5.661], [6.26, 1.637, 6.025], [5.33, 8.221, 0.816], [10.686, 4.748, 13.081], [3.249, 11.189, 1.474], [9.22, 8.779, 10.549], [4.618, 4.129, 8.263], [13.069, 11.793, 9.831], [3.738, 4.476, 12.585], [11.413, 11.913, 8.723], [9.579, 11.84, 2.021], [12.444, 4.111, 9.132], [11.415, 1.039, 7.466], [12.716, 8.284, 10.996], [6.353, 13.167, 13.866], [12.064, 11.541, 6.728], [3.727, 12.97, 4.747], [7.861, 6.017, 8.843], [9.976, 3.913, 3.971], [0.103, 5.246, 12.086], [6.568, 10.671, 9.213], [11.593, 11.547, 13.028], [4.767, 13.424, 8.339], [11.531, 7.48, 7.86], [4.21, 11.793, 11.486], [2.251, 9.17, 10.302], [4.563, 7.661, 8.188], [1.4, 1.936, 13.213], [8.116, 8.85, 3.081], [4.154, 5.332, 2.253], [7.809, 4.694, 1.032], [0.058, 13.628, 9.467]], "Sb": [[3.239, 7.632, 1.946], [2.824, 10.653, 4.346], [6.899, 3.174, 2.831], [8.369, 11.199, 7.531], [13.06, 13.508, 13.271], [6.936, 8.288, 9.174], [3.148, 9.85, 12.565], [10.03, 6.105, 2.314], [6.054, 10.032, 2.332], [8.822, 3.131, 13.396], [6.124, 13.972, 2.156], [7.751, 2.305, 9.972], [2.749, 12.691, 7.023], [8.083, 7.843, 12.602], [1.682, 4.763, 13.933], [13.699, 2.985, 11.253], [11.887, 8.955, 4.898], [2.797, 6.804, 10.086], [13.655, 5.86, 5.37], [10.935, 6.845, 10.179], [13.678, 8.547, 8.705], [9.733, 12.939, 13.803], [4.014, 13.535, 13.185], [8.495, 6.4, 6.499], [3.991, 2.17, 6.884], [0.782, 0.995, 4.368]]}}, "run_times": ["melt and quench on a learned NEP in LAMMPS, and an anneal on PET-MAD-S 1.6, 6 runs (100 atoms): 1,486 to 1,521 s each on 4 vCPUs (AMD EPYC).", "r²SCAN+rVV10 relaxation in VASP, 6 runs (100 atoms): 598 to 2,750 s each on 16 vCPUs (AMD EPYC, Intel Xeon).", "r²SCAN response to a field in VASP, 2 runs (100 atoms): 1,577 to 2,558 s each on 16 vCPUs (AMD EPYC, Intel Xeon).", "r²SCAN+rVV10 force constants in VASP, 2 runs (100 atoms): 568 to 641 s each on 16 vCPUs (AMD EPYC, Intel Xeon).", "r²SCAN+rVV10 elastic constants in VASP, 5 runs (100 atoms): 799 to 2,207 s each on 16 vCPUs (AMD EPYC, Intel Xeon).", "HSE06 levels in VASP, 4 runs (100 atoms): 173 to 233 s each on 16 vCPUs (AMD EPYC).", "r²SCAN optical spectrum in VASP, 4 runs (100 atoms): 644 to 747 s each on 16 vCPUs (AMD EPYC).", "r²SCAN response to a field in VASP, with no result, 2 runs: 73 to 78 s each on 16 vCPUs (AMD EPYC, Intel Xeon).", "r²SCAN+rVV10 elastic constants in VASP, with no result: 221 s on 16 vCPUs (Intel Xeon)."]}